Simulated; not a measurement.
{"material": "amorphous SiO₂/largely crystalline HfO₂ with an oxide layer of 75% Y and 25% Li", "family": "dipole layers between amorphous silica and largely crystalline hafnia", "design": {"dopant": "Li", "codopant": "Y", "share": 75}, "added_cations_1e14_per_cm2": {"Li": 1.81, "Y": 5.44}, "method": "Learned potentials made this structure. NEP89 quenched the two films, and PET-MAD relaxed them, and then, with every mass set to 25 u, melted the middle of the stack at 5000 K, held it at 3200 K for 4.5 ps, cooled it to 1400 K in 9 ps and then to 100 K, and relaxed it. r²SCAN at 500 eV (PAW, Γ point, dipole correction) then relaxed it for up to 12 steps, towards 0.12 eV/Å. Atoms tagged 0 stayed where the potentials put them, and those tagged 2 moved as one body. The undoped stacks' and crystalline oxides' values were calculated beforehand in the DFT code, with the same PAW files. A threshold shift is the vacuum step of a blank, which is the same stack with a layer of HfO₂, less this stack's.", "check_against_measurements": "This method missed its check: for six elements, differences between mean shifts were 0.32 V off, where 0.25 was allowed and predicting no change gives 0.44. That supports a large change's direction, and not its size. The other quantities are unchecked. No measured shift was compared for Li. Measured with Y alone, in other stacks: −0.14 V for 0.1 nm of its oxide, and −0.22 V for 0.7 nm (Zheng et al., IEEE Transactions on Electron Devices, 2022).", "limits": "There is no silicon channel, gate metal or fixed charge, and the layer was put at the interface by hand. The potentials have no explicit long-range electrostatics. PET-MAD's energies favour large dipoles more than r²SCAN's do, so it probably exaggerates differences between layers. The slab's free faces can set its gap. The melt's height is fixed by an assumed volume for each oxide, which the added thickness mostly repeats.", "note": "This is one small glass. Its step scatters from glass to glass by 0.6 to 1.2 V, depending on the layer, so only the mean of many is a prediction. A state's shares are as the DFT code divides it among the atoms, and another division would give other shares.", "zero_of_the_shifts": "The blank only adds HfO₂ to HfO₂, which should shift nothing, yet its vacuum step lies 0.26 ± 0.05 V from that of the stack with no layer, for an unknown cause. So the zero of these shifts is unsure by about that much, and those from the blank were mostly more negative than the measured ones.", "threshold_shift_of_all_cells_V": {"mean": -0.529, "standard_error": 0.073, "cells": 128, "mean_from_the_stack_with_no_layer": -0.265}, "r2SCAN": {"vacuum_step_hafnia_less_silica_eV": -0.604, "slab_gap_eV": 3.66, "highest_filled_state_shares": {"O": 0.94, "Si": 0.0, "Hf": 0.06, "Li": 0.0, "Y": 0.0}, "lowest_empty_state_shares": {"O": 0.5, "Si": 0.0, "Hf": 0.45, "Li": 0.0, "Y": 0.05}, "threshold_shift_V": -1.071, "largest_force_left_eV_per_angstrom": 0.189, "dopants": {"Li": {"effective_coordination_number": 2.83, "oxygen_bond_angstrom": 2.027, "share_of_its_oxygens_on_Si": 0.43, "share_of_its_oxygens_on_Hf": 0.71}, "Y": {"effective_coordination_number": 5.16, "oxygen_bond_angstrom": 2.249, "share_of_its_oxygens_on_Si": 0.41, "share_of_its_oxygens_on_Hf": 0.76}}, "Si_O_Si_bridges": 41, "oxygens_on_one_Si": 14, "O_O_bonds": 0}, "structure_from_the_learned_potentials": {"cell_angstrom": [10.5, 10.5, 29.0], "elements": "O O O Si O O O Si Si Si O O O O Si O O O O O O O O O O Si Si O O O Si Si O Si O O Si O O O Si Si Si O Si O O Si O O O O O O O O Si O Si O O Si Si O Si O Si Si O Si O O O Hf O O Hf O O Hf O O O Hf O O Hf Hf Hf O O Hf Hf O O O Hf Hf O O O O O O O Hf O Hf Hf Hf O O O O O O O Hf O O Hf O O Hf O Hf O O O Hf Hf O Hf O O O O O O O O Hf Hf O O O Li Y O Y Y Y Y O O O Y O O O O Li", "tags": "100111011010110110000010100110101110001000001010011100100010110000110111221221111112122221112211212222122111121212221111221121111111212112222121111111111111111111", "positions_angstrom": [[4.641, 0.187, 11.438], [8.244, 7.063, 5.32], [1.873, 1.411, 7.14], [1.129, 2.361, 12.27], [1.359, 8.297, 12.235], [2.1, 6.028, 10.331], [1.326, 9.439, 7.409], [7.487, 5.616, 11.356], [9.749, 2.654, 9.74], [7.905, 9.722, 8.616], [8.327, 2.033, 10.146], [9.821, 8.393, 6.598], [7.365, 4.023, 11.747], [8.072, 3.967, 17.87], [4.308, 3.884, 6.529], [2.086, 5.212, 15.152], [5.935, 2.897, 9.921], [9.495, 9.501, 8.945], [7.973, 9.884, 5.405], [5.726, 4.216, 5.805], [7.394, 2.097, 5.673], [3.8, 10.243, 7.634], [0.378, 2.276, 13.741], [7.485, 3.846, 7.722], [7.498, 5.771, 9.715], [7.238, 3.66, 6.109], [0.405, 1.994, 6.889], [0.212, 2.186, 10.936], [6.763, 1.325, 11.963], [1.698, 5.361, 7.876], [6.209, 10.371, 11.327], [2.68, 9.256, 8.256], [3.77, 4.01, 10.685], [5.518, 7.796, 12.609], [9.135, 0.362, 14.546], [7.784, 0.582, 7.735], [1.443, 4.853, 6.345], [3.001, 4.612, 5.834], [9.369, 2.764, 15.711], [8.394, 4.509, 5.33], [8.338, 4.94, 8.58], [3.43, 1.327, 7.529], [1.965, 6.646, 8.815], [0.536, 7.417, 8.872], [9.064, 6.424, 13.692], [4.382, 4.26, 8.133], [9.493, 4.25, 9.537], [0.031, 8.687, 8.001], [7.431, 8.528, 7.577], [2.373, 9.616, 9.79], [6.953, 9.904, 9.939], [8.862, 6.2, 12.049], [0.649, 3.451, 6.252], [0.347, 5.81, 5.542], [6.554, 9.181, 12.437], [4.195, 2.248, 6.442], [9.213, 5.822, 5.857], [9.158, 5.789, 7.484], [7.092, 2.611, 10.984], [9.852, 1.128, 6.009], [1.638, 3.897, 12.102], [8.249, 2.654, 16.937], [8.248, 0.815, 6.181], [3.086, 7.684, 8.196], [8.273, 8.459, 6.162], [10.147, 2.132, 8.284], [2.728, 4.964, 11.479], [4.459, 3.294, 9.439], [3.798, 1.894, 9.001], [10.181, 1.461, 15.026], [3.321, 5.76, 12.689], [6.295, 6.5, 11.99], [9.29, 1.126, 21.404], [5.367, 9.963, 22.105], [0.698, 0.898, 16.159], [4.093, 2.82, 23.302], [5.566, 6.284, 21.792], [2.539, 1.291, 18.89], [9.632, 8.027, 20.863], [7.72, 4.94, 19.599], [5.736, 2.979, 19.704], [9.61, 5.67, 19.822], [0.396, 2.88, 19.742], [2.986, 7.846, 23.048], [3.223, 9.679, 13.984], [1.198, 4.496, 21.609], [5.46, 2.75, 21.762], [7.92, 1.084, 22.94], [0.529, 6.493, 21.592], [5.798, 0.628, 18.171], [5.711, 9.453, 20.064], [5.109, 1.593, 16.577], [2.746, 4.499, 22.911], [3.547, 9.801, 23.497], [8.792, 3.786, 21.074], [7.304, 6.93, 20.705], [0.128, 2.694, 21.869], [3.896, 10.358, 18.964], [6.166, 8.232, 22.594], [7.015, 6.071, 23.289], [3.952, 4.404, 21.266], [6.481, 4.469, 21.385], [0.511, 8.346, 17.662], [8.88, 9.605, 22.902], [1.292, 8.441, 22.139], [4.487, 8.903, 15.849], [6.469, 8.421, 16.508], [6.305, 7.943, 18.74], [3.508, 4.34, 16.125], [8.141, 7.705, 22.463], [7.754, 6.544, 18.039], [9.289, 2.753, 23.422], [10.383, 5.836, 17.422], [1.615, 2.829, 23.474], [1.717, 6.255, 23.353], [1.27, 0.838, 21.934], [5.557, 5.898, 19.365], [0.799, 4.703, 18.799], [5.337, 7.718, 14.223], [2.814, 5.296, 18.143], [10.378, 9.934, 21.34], [4.02, 7.874, 21.39], [10.367, 10.458, 19.452], [0.689, 1.455, 18.279], [6.304, 0.14, 23.68], [4.372, 4.316, 19.222], [8.076, 8.964, 18.768], [4.226, 3.114, 17.608], [0.125, 6.469, 14.003], [2.306, 7.619, 18.139], [9.582, 7.508, 18.71], [1.041, 3.399, 17.276], [8.052, 4.397, 22.787], [8.87, 1.504, 17.879], [6.583, 1.022, 21.375], [1.343, 6.618, 19.699], [2.72, 7.924, 16.039], [6.814, 2.836, 23.27], [9.445, 6.13, 22.799], [3.97, 1.024, 21.426], [4.171, 6.112, 23.311], [2.738, 9.544, 11.732], [2.846, 1.22, 23.073], [5.058, 5.454, 16.089], [4.417, 8.291, 17.953], [2.477, 9.11, 19.373], [1.879, 9.96, 15.918], [6.953, 6.31, 15.84], [3.986, 2.633, 15.056], [4.131, 1.108, 13.52], [2.24, 7.139, 13.946], [7.465, 9.611, 14.674], [0.068, 4.712, 15.59], [2.24, 1.179, 12.268], [5.542, 0.166, 15.012], [8.493, 5.208, 14.628], [7.633, 0.503, 19.374], [8.199, 7.657, 14.266], [4.195, 8.133, 11.796], [3.649, 0.018, 16.828], [6.88, 2.357, 16.178], [0.345, 7.186, 11.162]]}, "structure_after_r2SCAN": {"cell_angstrom": [10.5, 10.5, 29.0], "elements": "O O O Si O O O Si Si Si O O O O Si O O O O O O O O O O Si Si O O O Si Si O Si O O Si O O O Si Si Si O Si O O Si O O O O O O O O Si O Si O O Si Si O Si O Si Si O Si O O O Hf O O Hf O O Hf O O O Hf O O Hf Hf Hf O O Hf Hf O O O Hf Hf O O O O O O O Hf O Hf Hf Hf O O O O O O O Hf O O Hf O O Hf O Hf O O O Hf Hf O Hf O O O O O O O O Hf Hf O O O Li Y O Y Y Y Y O O O Y O O O O Li", "tags": "100111011010110110000010100110101110001000001010011100100010110000110111221221111112122221112211212222122111121212221111221121111111212112222121111111111111111111", "positions_angstrom": [[4.699, 0.284, 11.234], [8.244, 7.063, 5.32], [1.873, 1.411, 7.14], [1.302, 2.515, 12.125], [1.431, 8.566, 12.255], [2.219, 6.069, 10.306], [1.326, 9.439, 7.409], [7.444, 5.673, 11.269], [9.799, 2.687, 9.732], [7.905, 9.722, 8.616], [8.428, 2.039, 10.26], [9.821, 8.393, 6.598], [7.309, 4.085, 11.704], [8.339, 4.512, 17.313], [4.308, 3.884, 6.529], [2.297, 5.513, 14.938], [6.014, 2.827, 9.839], [9.495, 9.501, 8.945], [7.973, 9.884, 5.405], [5.726, 4.216, 5.805], [7.394, 2.097, 5.673], [3.8, 10.243, 7.634], [0.542, 2.418, 13.552], [7.485, 3.846, 7.722], [7.43, 5.774, 9.635], [7.238, 3.66, 6.109], [0.405, 1.994, 6.889], [0.393, 2.275, 10.812], [6.757, 1.373, 11.972], [1.698, 5.361, 7.876], [6.237, 10.411, 11.277], [2.68, 9.256, 8.256], [3.925, 4.012, 10.687], [5.496, 7.851, 12.535], [9.305, 0.558, 14.404], [7.784, 0.582, 7.735], [1.443, 4.853, 6.345], [3.001, 4.612, 5.834], [9.581, 3.03, 15.427], [8.394, 4.509, 5.33], [8.338, 4.94, 8.58], [3.43, 1.327, 7.529], [1.965, 6.646, 8.815], [0.536, 7.417, 8.872], [9.137, 6.574, 13.478], [4.382, 4.26, 8.133], [9.481, 4.269, 9.542], [0.031, 8.687, 8.001], [7.431, 8.528, 7.577], [2.355, 9.681, 9.756], [7.005, 9.911, 9.941], [8.835, 6.286, 11.866], [0.649, 3.451, 6.252], [0.347, 5.81, 5.542], [6.526, 9.237, 12.404], [4.195, 2.248, 6.442], [9.213, 5.822, 5.857], [9.158, 5.789, 7.484], [7.131, 2.642, 10.973], [9.852, 1.128, 6.009], [1.743, 4.062, 12.01], [8.416, 3.063, 16.608], [8.248, 0.815, 6.181], [3.086, 7.684, 8.196], [8.273, 8.459, 6.162], [10.147, 2.132, 8.284], [2.902, 5.042, 11.419], [4.526, 3.268, 9.414], [3.798, 1.894, 9.001], [10.345, 1.673, 14.835], [3.574, 5.83, 12.584], [6.271, 6.582, 11.875], [9.615, 1.554, 21.043], [5.691, 10.391, 21.744], [0.877, 1.162, 15.965], [4.417, 3.248, 22.941], [5.89, 6.711, 21.431], [2.667, 1.513, 18.689], [9.954, 8.459, 20.484], [7.975, 5.305, 19.239], [6.353, 3.597, 19.179], [9.892, 6.048, 19.447], [0.658, 3.289, 19.368], [3.311, 8.274, 22.688], [3.5, 9.949, 13.795], [1.523, 4.924, 21.248], [5.784, 3.178, 21.401], [8.244, 1.511, 22.579], [0.853, 6.92, 21.231], [6.062, 0.935, 17.9], [6.053, 9.827, 19.757], [5.318, 1.885, 16.361], [3.07, 4.927, 22.55], [3.872, 10.228, 23.136], [9.1, 4.184, 20.723], [7.663, 7.336, 20.363], [0.452, 3.122, 21.508], [4.102, 10.674, 18.716], [6.49, 8.659, 22.233], [7.339, 6.499, 22.928], [4.277, 4.831, 20.905], [6.805, 4.897, 21.024], [0.806, 8.752, 17.318], [9.205, 10.032, 22.541], [1.616, 8.869, 21.778], [4.644, 9.226, 15.605], [6.621, 8.606, 16.209], [6.578, 8.341, 18.414], [3.439, 4.401, 16.029], [8.466, 8.133, 22.102], [8.023, 6.918, 17.734], [9.613, 3.181, 23.061], [10.702, 6.206, 17.064], [1.94, 3.257, 23.113], [2.041, 6.682, 22.992], [1.595, 1.265, 21.573], [5.855, 6.422, 19.097], [1.069, 5.1, 18.492], [5.285, 7.685, 14.132], [3.03, 5.632, 17.943], [10.702, 10.361, 20.98], [4.344, 8.301, 21.03], [10.534, 10.829, 19.08], [0.91, 1.792, 17.994], [6.628, 0.568, 23.319], [4.805, 4.764, 18.69], [8.364, 9.342, 18.317], [4.271, 3.187, 17.516], [0.239, 6.572, 13.584], [2.582, 7.954, 17.866], [9.862, 7.897, 18.358], [1.47, 3.77, 16.887], [8.377, 4.825, 22.426], [9.05, 2.017, 17.649], [6.908, 1.45, 21.014], [1.561, 7.012, 19.345], [2.912, 8.211, 15.788], [7.138, 3.264, 22.909], [9.769, 6.557, 22.438], [4.294, 1.452, 21.065], [4.496, 6.539, 22.95], [2.808, 9.774, 11.675], [3.17, 1.647, 22.712], [5.218, 5.376, 16.482], [4.632, 8.658, 17.702], [2.693, 9.427, 19.134], [1.812, 10.002, 15.902], [7.039, 6.36, 15.758], [4.136, 2.893, 14.851], [4.391, 1.373, 13.309], [2.512, 7.332, 13.749], [7.668, 9.786, 14.528], [0.249, 4.995, 15.303], [2.458, 1.392, 12.12], [5.773, 0.422, 14.812], [8.59, 5.396, 14.455], [7.95, 0.839, 19.06], [8.344, 7.841, 14.05], [4.168, 8.243, 11.748], [3.834, 0.342, 16.609], [7.047, 2.725, 15.873], [0.392, 7.252, 11.472]]}, "run_times": ["melt and quench of 2 cells with the learned potential PET-MAD, 64 runs (162 atoms): 1,920 to 5,790 s each on 4 vCPUs (AMD EPYC, Intel Xeon).", "r²SCAN relaxation, 128 runs (162 atoms): 92 to 1,271 s each on 16 vCPUs (AMD EPYC, Intel Xeon).", "HSE06 single point, 4 runs (162 atoms): 438 to 804 s each on 16 vCPUs (AMD EPYC, Intel Xeon)."]}